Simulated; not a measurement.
{"material": "amorphous Hf₀.₇Ga₀.₃O₁.₁₃N₀.₄₈ on GaN", "family": "amorphous insulators on GaN and silicon carbide", "design": {"channel": "GaN", "host": "Hf", "guest": "Ga", "share": 0.3, "nitrogen": 0.3}, "what": "one cell of amorphous Hf₀.₇Ga₀.₃O₁.₁₃N₀.₄₈", "formula": "Ga12Hf29N20O46", "method": "Quenched from the melt with the learned potential PET-MAD, which also gave the vibrations, and relaxed with its cell in r²SCAN (our DFT code). The gap with vibrations is from one snapshot, so its difference from the gap at rest is noisy. A gap is at Γ. It passes over one filled level for every 20 anions, and up to as many empty ones that are spread over fewer than ten atoms. The optical permittivity is from r²SCAN in VASP.", "check_against_measurements": {"summary": "Barriers for holes were compared with 18 photoemission values from three groups, mostly of simple oxides on GaN. A change of insulator within one group's values was 0.63 eV off, against 1.03 eV for predicting no change, but among the metal oxides alone it was hardly better than predicting no change. Barriers for electrons failed the same check (1.6 eV off, no better than no change), and oxynitrides, the interface's own dipole and the other properties are unchecked.", "properties": {"barrier for holes": {"bar": "missed, with an error in a change of 0.63 eV, where 0.5 was allowed and predicting no change gives 1.03", "least_change_taken_as_resolved": "0.65 eV"}}, "failed": {"barrier for electrons": "an error in a change of 1.63 eV, against a bar of 0.50 and 1.60 for predicting no change"}}, "known_limit": "Against 12 measured cases on GaN and SiC, ten of this method's conduction edges were within about 0.8 eV, as often high as low. MgO's was about 3 eV too low, and that of an oxide of Al and Ti 1.5 eV too high. So a change in the barrier for electrons between insulators was no better than predicting none.", "caveats": ["By our own rule, a cell is partly crystallised if its cations' strongest Bragg peak is over half a perfect crystal's. Glassy ones have 0.15 to 0.4 of it, and some lie between.", "The hybrid's gaps of these glasses can miss those of real films by about 2 eV either way. Silica's is 9.9 eV against a measured 8.9 (Afanas'ev and Stesmans, 2000), and MgO's barriers on GaN are 2.3 eV for holes and 0.1 for electrons, against a measured 1.2 and 2.8 (Supardan and colleagues, 2019)."], "quench_ps": 14.1, "partly_crystallised": false, "density_g_cm3": 8.338, "optical_permittivity_zz": 4.646, "gap_ev": {"r2scan": 3.276, "hse06": 4.108, "dielectric_dependent_pbe0": 4.562, "dielectric_dependent_pbe0_with_vibrations": 4.328}, "cations": {"Ga": {"anions_around": 4.083, "median_bond_angstrom": 1.897}, "Hf": {"anions_around": 5.966, "median_bond_angstrom": 2.112}}, "largest_force_left_ev_angstrom": 0.014, "structure_from_learned_potential": {"lattice_angstrom": [[11.202, 0.0, 0.0], [0.0, 11.202, 0.0], [0.0, 0.0, 11.202]], "sites_fractional": [["Ga", 0.9737, 0.5623, 0.6439], ["O", 0.5722, 0.7112, 0.8622], ["O", 0.8234, 0.5188, 0.9351], ["Ga", 0.8038, 0.8525, 0.098], ["Hf", 0.4329, 0.4162, 0.5397], ["O", 0.4536, 0.1205, 0.2826], ["N", 0.8714, 0.8738, 0.5311], ["Hf", 0.8825, 0.1048, 0.1227], ["O", 0.7954, 0.3901, 0.1208], ["O", 0.0845, 0.7733, 0.9335], ["O", 0.3746, 0.1559, 0.8813], ["O", 0.6637, 0.8674, 0.009], ["O", 0.9202, 0.952, 0.0282], ["N", 0.2562, 0.2556, 0.1195], ["Hf", 0.1414, 0.9712, 0.3377], ["Ga", 0.7264, 0.7996, 0.5606], ["Hf", 0.8873, 0.3285, 0.978], ["O", 0.0387, 0.0562, 0.2196], ["Ga", 0.4829, 0.5943, 0.7858], ["Hf", 0.8975, 0.0536, 0.5545], ["O", 0.8726, 0.7043, 0.0624], ["Ga", 0.6443, 0.1658, 0.5399], ["Hf", 0.7084, 0.4614, 0.7975], ["Hf", 0.7728, 0.5662, 0.1266], ["O", 0.188, 0.1613, 0.3596], ["O", 0.7483, 0.0747, 0.4377], ["O", 0.6308, 0.0366, 0.8509], ["Hf", 0.6124, 0.071, 0.0351], ["N", 0.0254, 0.2271, 0.0321], ["O", 0.3245, 0.9683, 0.4158], ["N", 0.1651, 0.0367, 0.8746], ["N", 0.8125, 0.5049, 0.649], ["Hf", 0.6859, 0.5099, 0.4947], ["Hf", 0.191, 0.2163, 0.9443], ["O", 0.1016, 0.8383, 0.716], ["Hf", 0.8971, 0.7177, 0.3751], ["O", 0.7949, 0.8289, 0.2649], ["N", 0.3284, 0.6656, 0.032], ["N", 0.4169, 0.4568, 0.1761], ["Hf", 0.5168, 0.5797, 0.2561], ["Ga", 0.8449, 0.3898, 0.2908], ["O", 0.0441, 0.8288, 0.3567], ["Ga", 0.0713, 0.5393, 0.2372], ["Hf", 0.2739, 0.4956, 0.0606], ["Hf", 0.4584, 0.3177, 0.8767], ["Hf", 0.4259, 0.9313, 0.2546], ["O", 0.845, 0.8407, 0.8133], ["Hf", 0.4154, 0.2784, 0.1913], ["N", 0.6004, 0.8516, 0.6486], ["N", 0.2508, 0.4717, 0.5485], ["Hf", 0.3664, 0.145, 0.443], ["Hf", 0.4522, 0.9006, 0.554], ["Ga", 0.3317, 0.0016, 0.8618], ["O", 0.5834, 0.3176, 0.513], ["Hf", 0.2183, 0.636, 0.4754], ["O", 0.9983, 0.2089, 0.5234], ["N", 0.0388, 0.6626, 0.5268], ["O", 0.6259, 0.2972, 0.7989], ["O", 0.3858, 0.8491, 0.872], ["O", 0.3197, 0.6049, 0.7682], ["N", 0.4513, 0.7539, 0.2246], ["N", 0.284, 0.3922, 0.9124], ["N", 0.206, 0.6238, 0.2931], ["N", 0.7421, 0.6728, 0.4613], ["N", 0.9069, 0.5586, 0.276], ["O", 0.8559, 0.3328, 0.7996], ["N", 0.7199, 0.0379, 0.177], ["O", 0.613, 0.6371, 0.1026], ["O", 0.5222, 0.2321, 0.0494], ["Hf", 0.0059, 0.9186, 0.868], ["N", 0.0823, 0.5154, 0.0679], ["O", 0.0445, 0.4069, 0.6105], ["Hf", 0.2146, 0.4339, 0.7424], ["Hf", 0.0985, 0.2346, 0.2127], ["O", 0.4974, 0.0868, 0.5527], ["O", 0.3628, 0.3187, 0.3953], ["O", 0.0901, 0.9902, 0.5247], ["O", 0.0637, 0.5525, 0.7897], ["O", 0.5428, 0.4821, 0.8923], ["O", 0.9771, 0.0453, 0.7236], ["O", 0.1444, 0.26, 0.7688], ["O", 0.0976, 0.3854, 0.3197], ["O", 0.5759, 0.5249, 0.6606], ["O", 0.9113, 0.2425, 0.2512], ["O", 0.4662, 0.9579, 0.0779], ["Ga", 0.7361, 0.1694, 0.8118], ["Hf", 0.1533, 0.0856, 0.6876], ["O", 0.3922, 0.3642, 0.7102], ["N", 0.3243, 0.7591, 0.5677], ["Hf", 0.4857, 0.7655, 0.0281], ["N", 0.7753, 0.164, 0.6476], ["Hf", 0.9999, 0.6224, 0.9505], ["O", 0.5563, 0.9091, 0.3904], ["Hf", 0.6723, 0.861, 0.8206], ["Ga", 0.0318, 0.8303, 0.5644], ["Hf", 0.8809, 0.3246, 0.6132], ["Ga", 0.28, 0.7271, 0.186], ["N", 0.7815, 0.1759, 0.9784], ["O", 0.5, 0.5478, 0.4384], ["O", 0.3158, 0.9709, 0.6863], ["O", 0.811, 0.3746, 0.4526], ["Ga", 0.7022, 0.9631, 0.3251], ["O", 0.6795, 0.4991, 0.2908], ["O", 0.2514, 0.1976, 0.5758], ["Hf", 0.1502, 0.3203, 0.4801], ["Hf", 0.269, 0.7792, 0.7407], ["O", 0.2489, 0.894, 0.2121]]}, "structure_after_r2scan": {"lattice_angstrom": [[10.952, -0.054, -0.088], [-0.054, 11.429, -0.007], [-0.088, -0.007, 11.185]], "sites_fractional": [["Ga", 0.9765, 0.5595, 0.6421], ["O", 0.574, 0.7071, 0.861], ["O", 0.8216, 0.519, 0.9362], ["Ga", 0.8063, 0.8481, 0.0952], ["Hf", 0.4306, 0.4179, 0.5417], ["O", 0.4593, 0.1265, 0.2835], ["N", 0.8769, 0.8769, 0.5238], ["Hf", 0.8792, 0.1021, 0.1221], ["O", 0.793, 0.3921, 0.1218], ["O", 0.0811, 0.7723, 0.9361], ["O", 0.3814, 0.1561, 0.8779], ["O", 0.6614, 0.8639, 0.0101], ["O", 0.918, 0.952, 0.026], ["N", 0.2573, 0.2461, 0.1207], ["Hf", 0.1469, 0.9767, 0.3427], ["Ga", 0.7313, 0.8038, 0.5615], ["Hf", 0.8854, 0.3272, 0.9799], ["O", 0.0341, 0.056, 0.2259], ["Ga", 0.4854, 0.5913, 0.7843], ["Hf", 0.903, 0.0536, 0.5563], ["O", 0.8722, 0.701, 0.0665], ["Ga", 0.6448, 0.1558, 0.5418], ["Hf", 0.7114, 0.4582, 0.7954], ["Hf", 0.7679, 0.5644, 0.1271], ["O", 0.1918, 0.1619, 0.3607], ["O", 0.7513, 0.0743, 0.438], ["O", 0.6263, 0.0346, 0.8516], ["Hf", 0.6042, 0.0781, 0.0335], ["N", 0.0241, 0.2251, 0.0332], ["O", 0.3305, 0.9787, 0.4151], ["N", 0.1692, 0.0348, 0.8782], ["N", 0.8125, 0.5028, 0.6444], ["Hf", 0.6881, 0.5221, 0.4891], ["Hf", 0.1896, 0.2128, 0.946], ["O", 0.0999, 0.8321, 0.7175], ["Hf", 0.9043, 0.7193, 0.3736], ["O", 0.8052, 0.8357, 0.2633], ["N", 0.3241, 0.6681, 0.0299], ["N", 0.4131, 0.4572, 0.1735], ["Hf", 0.5079, 0.5849, 0.2536], ["Ga", 0.8455, 0.387, 0.2912], ["O", 0.0622, 0.8262, 0.3722], ["Ga", 0.0713, 0.5362, 0.2372], ["Hf", 0.2724, 0.5017, 0.0582], ["Hf", 0.4579, 0.3196, 0.8798], ["Hf", 0.4277, 0.9384, 0.2533], ["O", 0.8414, 0.8421, 0.8097], ["Hf", 0.4159, 0.2817, 0.1947], ["N", 0.5994, 0.8451, 0.6473], ["N", 0.2508, 0.4747, 0.5481], ["Hf", 0.3845, 0.1566, 0.4484], ["Hf", 0.4505, 0.9, 0.5519], ["Ga", 0.3394, 0.0013, 0.8666], ["O", 0.5434, 0.2798, 0.4992], ["Hf", 0.2186, 0.6363, 0.4732], ["O", 0.9983, 0.2099, 0.5226], ["N", 0.0377, 0.6608, 0.5267], ["O", 0.6252, 0.2962, 0.796], ["O", 0.395, 0.8509, 0.8717], ["O", 0.3199, 0.6058, 0.7672], ["N", 0.4507, 0.7624, 0.2226], ["N", 0.282, 0.3908, 0.9154], ["N", 0.2111, 0.6238, 0.289], ["N", 0.7468, 0.6789, 0.4599], ["N", 0.9057, 0.5568, 0.2816], ["O", 0.8602, 0.3371, 0.7998], ["N", 0.7128, 0.0397, 0.1756], ["O", 0.6071, 0.638, 0.1025], ["O", 0.523, 0.2391, 0.0521], ["Hf", 0.0086, 0.9169, 0.868], ["N", 0.0769, 0.513, 0.0677], ["O", 0.0476, 0.405, 0.6115], ["Hf", 0.2126, 0.4314, 0.7437], ["Hf", 0.0986, 0.2314, 0.216], ["O", 0.5006, 0.0734, 0.5653], ["O", 0.3461, 0.3253, 0.3937], ["O", 0.0955, 0.9954, 0.5288], ["O", 0.0638, 0.552, 0.7915], ["O", 0.5474, 0.4806, 0.8905], ["O", 0.9814, 0.0429, 0.7252], ["O", 0.1454, 0.2569, 0.7694], ["O", 0.0941, 0.3832, 0.3181], ["O", 0.5738, 0.5178, 0.6544], ["O", 0.9064, 0.2417, 0.2481], ["O", 0.46, 0.9633, 0.0744], ["Ga", 0.7309, 0.1663, 0.8116], ["Hf", 0.1615, 0.0872, 0.6887], ["O", 0.3908, 0.369, 0.713], ["N", 0.3184, 0.761, 0.5675], ["Hf", 0.4857, 0.7681, 0.0289], ["N", 0.7778, 0.164, 0.65], ["Hf", 0.9974, 0.6215, 0.9498], ["O", 0.5601, 0.9097, 0.3894], ["Hf", 0.6663, 0.8606, 0.8204], ["Ga", 0.0392, 0.8304, 0.5603], ["Hf", 0.8811, 0.3237, 0.6112], ["Ga", 0.2757, 0.7344, 0.1824], ["N", 0.7766, 0.1778, 0.9784], ["O", 0.4992, 0.5457, 0.4363], ["O", 0.3168, 0.967, 0.6899], ["O", 0.7976, 0.371, 0.4507], ["Ga", 0.7076, 0.9639, 0.3236], ["O", 0.6732, 0.5072, 0.2881], ["O", 0.2591, 0.1986, 0.5769], ["Hf", 0.1566, 0.3187, 0.4772], ["Hf", 0.2716, 0.7789, 0.7426], ["O", 0.246, 0.8983, 0.2127]]}, "run_times": ["r²SCAN and HSE06 on the channel's crystal in our DFT code (4 atoms): 11 s on 16 vCPUs (Intel Xeon).", "melt, quench and vibrations of the glass with PET-MAD, 6 runs (107 atoms): 1,888 to 2,049 s each on 4 vCPUs (AMD EPYC).", "r²SCAN relaxation of the glass in our DFT code, 6 runs (107 atoms): 468 to 764 s each on 16 vCPUs (Intel Xeon).", "levels of the glass in our DFT code, once with HSE06 and twice with dielectric-dependent PBE0, 6 runs (107 atoms): 777 to 1,648 s each on 16 vCPUs (Intel Xeon).", "melt and quench of the insulator on the channel with PET-MAD, 10 runs (288 atoms): 1,226 to 1,923 s each on 16 vCPUs (AMD EPYC, Intel Xeon).", "r²SCAN relaxation of the stack in our DFT code, 10 runs (378 atoms): 568 to 1,302 s each on 16 vCPUs (Intel Xeon)."]}